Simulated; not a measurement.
{"formula": "SrPdO3", "space_group": "C222_1", "property": "relaxed structure and formation energy", "method": {"name": "r²SCAN", "program": "dft", "known_error": "On oxides and halides in our tests, it missed measured formation enthalpies by 0.07 eV per atom and volumes by 1% on average. Its competing phases and elements may have used any of our builds. Put on one zero, their energies agreed within 0.13 meV per atom in nine of ten, but about one magnetic run in fifty ended in another state."}, "notes": ["A learned potential took the relaxation's first steps, and DFT finished it. No distortion of lower symmetry was looked for, except any that an order of spins or orbitals brings, so the crystal may be unstable against one.", "The hull is built from a list of measured and predicted phases of these elements, in the same method. Most of those were relaxed by a learned potential and then loosely by DFT, which in a few left the potential's cell as it was.", "In our tests the cohesive energies of 22 transition metals missed by 0.4 eV per atom on average, and a compound carries its elements' errors in proportion.", "A label such as Sr1 counts that element's sites, in the structure's order.", "The formation energy is relative to fcc Sr (ferromagnetic in r²SCAN, unlike the real metal; the moments lower that metal by about 8 meV per Sr atom), fcc Pd (ferromagnetic in r²SCAN, unlike the real metal; the moments lower that metal by about 10 meV per Pd atom) and O₂ molecules.", "In our tests on compounds of Rh, Ir, Pd, Pt or Au with oxygen or a halogen, the gap in r²SCAN was typically 30 to 50% narrower than HSE06's, which may itself be too wide."], "values": {"formation_energy_eV_per_atom": -1.618, "energy_above_hull_meV_per_atom": 9, "cohesive_energy_eV_per_atom": 4.5, "band_gap_eV": 1.19, "gap_is_direct": false, "least_direct_gap_eV": 1.23, "density_g_per_cm3": 6.19, "volume_Å3_per_atom": 12.98, "magnetic_order": "none", "dimensions_of_bonding": 3, "is_polar": false, "nearest_neighbours_Å": {"Pd–O": 1.97, "Sr–O": 2.4}, "neighbours": {"Sr1": "10 O at 2.43 to 3.19 Å [2 more O at 3.35 Å]", "Sr2": "10 O at 2.40 to 2.91 Å", "Pd": "6 O at 1.97 to 2.06 Å [PdO₆ octahedron, angles 79 to 99°]", "O1": "2 Pd at 2.01 Å (156° apart) and 4 Sr (1 at 2.43, 2 at 2.88 and 1 at 3.19 Å)", "O2": "2 Pd at 2.02 Å (83° apart) and 4 Sr (2 at 2.82 and 2 at 2.93 Å)", "O3": "2 Pd at 1.98 and 2.03 Å (149° apart) and 3 Sr (1 at 2.40, 1 at 2.61 and 1 at 3.01 Å)", "O4": "2 Pd at 1.97 and 2.06 Å (84° apart) and 3 Sr (1 at 2.65, 1 at 2.66 and 1 at 2.91 Å)"}, "shortest_distances_of_other_pairs_Å": {"Pd–Pd": 2.69, "Sr–Pd": 3.33, "Sr–Sr": 3.8}, "lowest_mixture_of_other_formulas": [{"formula": "Sr2Pd3O8", "space_group": "C2/m", "share_of_atoms": 0.6, "formation_energy_eV_per_atom": -1.389, "structure_is_from": "Alexandria"}, {"formula": "Sr7Pd4O15", "space_group": "Pc", "share_of_atoms": 0.4, "formation_energy_eV_per_atom": -1.985, "structure_is_by_analogy": true}], "energy_above_that_mixture_meV_per_atom": 9}, "structure": {"cell": {"a": 5.618, "b": 9.563, "c": 9.664}, "sites": [["Sr", "4a", 0.0454, 0, 0], ["Sr", "4b", 0, 0.3502, 0.25], ["Pd", "8c", 0.0387, 0.3295, 0.8871], ["O", "4a", 0.6129, 0, 0], ["O", "4b", 0, 0.828, 0.25], ["O", "8c", 0.1458, 0.2455, 0.4593], ["O", "8c", 0.2271, 0.4072, 0.7217]], "relaxed_in": "r²SCAN", "before_relaxation": {"source": "a calculated one from the Open Quantum Materials Database", "space_group": "C222_1", "cell": {"a": 5.588, "b": 9.522, "c": 9.731}, "sites": [["Sr", "4a", 0.0514, 0, 0], ["Sr", "4b", 0, 0.3534, 0.25], ["Pd", "8c", 0.0404, 0.3285, 0.8875], ["O", "4a", 0.6207, 0, 0], ["O", "4b", 0, 0.8322, 0.25], ["O", "8c", 0.1379, 0.2438, 0.4563], ["O", "8c", 0.232, 0.407, 0.7206]]}}, "notes_on_the_results": {"notes": ["Through its 10 O, Sr1 shares faces with 2 Sr and 4 Pd, edges with 4 Sr and 2 Pd, and corners with 8 Sr and 4 Pd. Through its 10 O, Sr2 shares faces with 2 Sr and 4 Pd, edges with 4 Sr and 4 Pd, and corners with 8 Sr. Through its 6 O, Pd shares faces with 4 Sr and 1 Pd, edges with 3 Sr, and corners with 2 Sr and 3 Pd (Pd–O–Pd 149 to 156°).", "Learned potentials relaxed some other structures of this formula and put them higher, and DFT didn't calculate them. The nearest is in space group Pm-3m, and is estimated to lie about 125 meV per atom higher.", "The relaxed crystal is itself among the listed phases, one from OQMD.", "No moments survive from a start with parallel spins.", "The band gap is indirect, from the zone-boundary point k = (0.5, 0.5, 0) to a point near k = (0.55, 0, 0). The least direct gap lies at a point near k = (0.53, 0, 0). Here k is in the reciprocal axes of the conventional cell."]}, "run_times": {"relaxation_and_ground_state": ["The learned potential PET-MAD, first guess at the structure, which DFT may not use (20 atoms): 14 s on 4 vCPUs (AMD EPYC).", "r²SCAN single point, 2 runs (20 atoms): 20 s (32 k-points, spin-polarised) and 40 s (144 k-points) on 4 vCPUs (AMD EPYC).", "r²SCAN relaxation (20 atoms, 32 k-points, 5 steps): 24 s on 4 vCPUs (AMD EPYC).", "r²SCAN single point with band energies (20 atoms, 32 k-points, bands at 58 k-points): 15 s on 16 vCPUs (AMD EPYC).", "r²SCAN single point with band energies, 2 runs (20 atoms, 32 k-points): 18 s (bands at 7 k-points) and 26 s (bands at 24 k-points) on 4 vCPUs (AMD EPYC).", "Together these used 13 vCPU-minutes."]}}